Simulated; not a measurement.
{"formula": "V2AlC", "space_group": "P6_3/mmc", "property": "sound speeds, the Debye temperature, and rough estimates of the thermal conductivity", "method": {"name": "Christoffel's equation for sound, starting from the crystal as relaxed in PBE+D3", "program": "dft", "run_in": "PBE+D3", "by_quantity": ["Debye temperature, longitudinal speed of sound, transverse speed of sound: PBE+D3, from the elastic constants"], "in_general": "The elastic constants, from strained cells in the ground state's own method, give the speeds and the Debye temperature. Cahill's model gives the conductivity of a glass, and Slack's formula a rough one for the crystal, with no scattering calculated and the anharmonicity guessed from Poisson's ratio. In our test on 51 measured crystals, with r²SCAN's elastic constants, Slack's was typically off by a factor of 2.6, either way. The ground state's own program gives the stresses. Our own scripts fit the elastic constants to them, and apply the published formulas."}, "values": {"longitudinal_sound_speed_of_a_polycrystal_in_km/s": 8.67, "shear_sound_speed_of_a_polycrystal_in_km/s": 5.33, "Debye_mean_of_the_sound_speeds_in_km/s": 5.87, "highest_sound_speed_in_any_direction_in_km/s": 8.91, "lowest_sound_speed_in_any_direction_in_km/s": 4.89, "acoustic_impedance_of_a_polycrystal_in_MRayl": 43.9, "Debye_temperature_from_the_elastic_constants_in_K": 773, "least_lattice_thermal_conductivity_at_300_K_by_Cahill's_model_in_W/(m_K)": 1.5, "lattice_thermal_conductivity_at_300_K_by_Slack's_formula_in_W/(m_K)": null}, "structure": {"cell": {"a": 2.868, "c": 12.984}, "sites": [["V", "4f", "1/3", "2/3", 0.5865], ["Al", "2c", "1/3", "2/3", 0.25], ["C", "2a", 0, 0, 0]], "relaxed_in": "PBE+D3", "starting_structure": "a calculated one from the Materials Project"}, "notes_on_the_results": {"notes": ["Sound, from the elastic constants by the DFT code's PBE+D3: in a polycrystal 8.67 km/s lengthwise and 5.33 in shear, from a bulk modulus of 189 GPa, a shear modulus of 144 GPa and a density of 5.06 g/cm³. Its acoustic impedance is 43.9 MRayl.", "The three waves' speeds in km/s are 8.45, 5.73 and 5.25 along a; 8.34, 5.73 and 5.73 along c. Over all directions they range from 4.89 to 8.91.", "Debye temperature: 773 K, from a mean speed of 5.87 km/s, which is over the single crystal's directions and weights the slowest waves most.", "Cahill's model gives 1.50 W/(m K) at 300 K for the conductivity that its lattice would have as a glass, which is roughly the least that it could have.", "In PBE+D3 it is a metal, whose electrons carry and scatter heat, so Slack's estimate is left out."]}, "run_times": {"this_calculation": ["PBE+D3 relaxation in a fixed cell for the elastic constants, 4 runs (8 atoms, 3,456 k-points): from 7 s (3 steps) to 61 s (4 steps) on 16 vCPUs, summing to 2.2 min."]}}